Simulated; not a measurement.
{"formula": "LiAl(SO4)2", "space_group": "C2/m", "property": "refractive index and optical absorption", "method": {"name": "r²SCAN by independent particles, moved to HSE06's gap, without excitons, local fields, phonons or spin–orbit coupling", "program": "dft", "known_error": "In our tests on 54 crystals with direct gaps over 1.2 eV, it missed the refractive index measured below the gap by 3% on average, while Abbe numbers were about a quarter too high, and absorption near the edge was often only half the measured."}, "notes": ["The onsets share the error of HSE06's gap. In our tests on 19 crystals other than halides to which it gave over 6 eV, HSE06 missed the measured gap, mostly an edge of absorption, by 0.65 eV on average, and was usually too narrow.", "Coordinates of k are in the reciprocal axes of the conventional cell.", "The remaining notes are on the crystal's structure and ground state.", "The gap in r²SCAN is typically 20 to 30% too narrow, by our tests."], "values": {"refractive_index_at_long_wavelengths": 1.6, "electronic_permittivity": 2.57, "refractive_index_at_589_nm": 1.61, "refractive_index_at_589_nm_by_polarisation": {"along b": 1.61, "at 15° from a": 1.61, "at 19° from c": 1.63}, "birefringence_at_long_wavelengths": 0.02, "birefringence_at_589_nm": 0.02, "abbe_number": 92, "onset_of_direct_absorption_at_1_per_μm_eV": 9.26, "onset_above_band_gap_eV": 1.34, "onset_of_direct_absorption_at_10_per_μm_eV": 9.72, "direct_absorption_at_589_nm_per_μm": 0, "efficiency_of_an_ideal_solar_cell_0.5_μm_thick_by_direct_absorption_percent": 0.0}, "structure": {"cell": {"a": 7.752, "b": 5.064, "c": 6.596, "beta": 93.52}, "sites": [["Li", "2a", 0, 0, 0], ["Al", "2c", 0, 0, 0.5], ["S", "4i", 0.3418, 0, 0.273], ["O", "4i", 0.2307, 0, 0.447], ["O", "4i", 0.2459, 0, 0.0799], ["O", "8j", 0.0442, 0.2615, 0.7079]], "relaxed_in": "r²SCAN", "starting_structure": "a calculated one, made by putting other elements into a structure from the Materials Project or the Crystallography Open Database and relaxing it with the learned potential PET-OMat"}, "ground_state": {"method": "r²SCAN", "program": "dft", "energy_above_hull_meV_per_atom": 18, "magnetic_order": "none"}, "notes_on_the_results": {"notes": ["Every transition is moved up by 1.24 eV, which makes the least direct gap 8.19 eV, as in HSE06. The band gap in HSE06 is 7.92 eV, and without phonons nothing is absorbed between the two.", "The transition across r²SCAN's least direct gap, at a point near k = (0.03, 0, 0.08), is forbidden or nearly so: its Kane energy 2|p|²/m is under 0.01 eV. The first transition at that point whose mean Kane energy is 1 eV or more lies 1.67 eV higher.", "Direct absorption that is under 1 per μm, but can still matter in a thick piece, begins at the least direct gap of 8.19 eV.", "Some polarisation reaches 1 per μm at 8.94 eV, and at 9.58 eV all of them do, a spread of 0.64 eV. The first polarisation lies along b and the last at 31° from c, 90° apart.", "Up to 15 eV, the mean ε₂, smoothed by 0.1 eV, has peaks of 4.9 at 12.0 eV and 3.1 at 13.8 eV."]}, "run_times": {"this_property": ["HSE06 single point with band energies (12 atoms, 48 k-points, bands at 3 k-points): 23 s on 16 vCPUs (Intel Xeon).", "r²SCAN single point with independent-particle optics (12 atoms, 147 k-points, 68 bands, k·p interpolation between the k-points): 33 s on 4 vCPUs (Intel Xeon).", "r²SCAN single point with independent-particle optics (12 atoms, 147 k-points, 1 k-point for the optics, 25 empty bands): 27 s on 4 vCPUs (Intel Xeon).", "Together these used 10 vCPU-minutes."]}}